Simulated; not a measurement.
{"formula": "NiRhP", "space_group": "P4/nmm", "property": "pair of antisites", "of": {"defect": "Ni and Rh on each other's sites", "charge": 0}, "method": {"name": "r²SCAN supercell, relaxed in a fixed cell", "program": "dft", "known_error": "It wasn't checked against measurement; in our tests larger cells changed it by up to 0.52 eV, and may change it by more where the two atoms aren't neighbours or leave their sites."}, "notes": ["Two nearby atoms of unlike elements, from among Ni and Rh, were exchanged in a supercell of 60 atoms that repeats every 9.7 Å, and all atoms were relaxed in the fixed cell."], "values": {"energy_to_exchange_two_nearby_atoms_eV": 0.83}, "structure": {"origin_choice": 2, "cell": {"a": 3.491, "c": 5.833}, "sites": [["Ni", "2a", 0.75, 0.25, 0], ["Rh", "2c", 0.25, 0.25, 0.3682], ["P", "2c", 0.25, 0.25, 0.753]], "relaxed_in": "r²SCAN", "starting_structure": "a calculated one from the Materials Project"}, "ground_state": {"method": "r²SCAN", "program": "dft", "energy_above_hull_meV_per_atom": 0, "magnetic_order": "none"}, "notes_on_the_results": {"notes": ["The pair is Ni–Rh (2.77 Å), whose exchange takes 0.83 eV.", "The mean distance to the atoms that were nearest to each site goes from 2.37 to 2.42 Å with Rh on Ni's site (4 Ni and 4 P, which end at 2.29 to 2.55 Å) and from 2.24 to 2.17 Å with Ni on Rh's site (1 P).", "A learned potential (PET-OMat) gave DFT its first guess, and found no other low minimum by pushing the atoms around this pair, leaving aside any in which it goes back."]}, "run_times": {"this_property": ["The learned potential PET-OMat, relaxations of a supercell with an antisite pair (60 atoms, 1 defect position): 26 s on 16 vCPUs (AMD EPYC).", "r²SCAN relaxation in a fixed cell, 2 runs (60 atoms, 3×3×3 k-mesh, 4 steps): 53 to 96 s each on 16 vCPUs.", "r²SCAN single point, 3 runs (60 atoms): from 3.1 min (3×3×3 k-mesh, spin-polarised) to 5.8 min (192 k-points) on 16 vCPUs (Intel Xeon), summing to 13 min.", "r²SCAN single point, 2 runs (6 atoms): 5 s (270 k-points) and 18 s (1,920 k-points) on 4 vCPUs (AMD EPYC).", "Together these used 4.3 vCPU-hours.", "Its runs, timed or not, include those on the perfect crystal."]}}